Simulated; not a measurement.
{"formula": "BaMoO4", "space_group": "P2_1/m", "property": "point defect", "of": {"defect": "O vacancy", "site": ["O", "2e", 0.8044, 0.25, 0.7893]}, "method": {"name": "r²SCAN supercell at one k-point, searched from several starting structures in PBEsol, corrected for its size, and set against HSE06's band edges", "program": "VASP 6.6.1, with our DFT code for the band edges and the permittivity, and pydefect 0.10.1 for the correction", "known_error": "Seven anion vacancies' levels were 0.6 eV from measured ones on average; formation energies were 0.5 eV off for Schottky and Frenkel pairs, nearly all in halides, and a like calculation of neutral oxygen vacancies was 0.8 eV off."}, "notes": ["Only the nearest neighbours are listed, so longer bonds may be left out. In such a compound of Mo, HSE06's gap may be too wide as well as too narrow, and the levels' depths err with it. The edges' error also passes into the formation energies of charged states, and of those with a shallow or localised carrier.", "The remaining notes are on the crystal's structure and ground state.", "In a wide-gap oxide of Ti, V, Nb, Ta, Mo or W, the gap in r²SCAN is typically 0 to 15% below the measured edge of absorption, by our tests."], "caution": "Some of these results are doubtful; see the notes after them.", "values": {"host_band_gap_eV": 5.6, "stable_charges": [2, 1, 0], "further_charges_may_be_stable": true, "transition_levels": [{"charges": "+2/+1", "above_valence_band_eV": 2.88, "below_conduction_band_eV": 2.72, "kind": "electron localised at the defect"}, {"charges": "+1/0", "above_valence_band_eV": null, "below_conduction_band_eV": null}], "formation_energy_with_fermi_level_at_valence_band_top_eV": {"+2": -5.55, "+1": -2.67, "0": 2.35}, "formation_energy_with_fermi_level_in_mid_gap_eV": 0.05, "growth_for_these_energies": {"favours_the_defect": "most", "chemical_potentials_from_elements_at_0_K_eV": {"O": -3.03}, "in_equilibrium_with": ["solid BaMoO₃ from the Materials Project"]}, "opposite_growth": {"chemical_potentials_from_elements_at_0_K_eV": {"O": -1.1}, "in_equilibrium_with": ["O₂ gas at 1000 K and 1 bar"], "adds_to_formation_energy_eV": 1.93}, "unpaired_electrons": {"+2": 0, "+1": 1, "0": 0}, "capture_of_a_carrier": {"charge_before": 1, "captures": "hole", "zero_phonon_line_eV": 2.88, "relaxation_energy_eV": 0.91, "mean_phonon_energy_meV": 81, "huang_rhys_factor": 11.3, "classical_barrier_to_nonradiative_capture_eV": 1.06, "emission_peak_if_radiative_eV": 1.97, "emission_width_at_300_K_eV": 0.67}}, "structure": {"cell": {"a": 4.746, "b": 5.871, "c": 7.492, "beta": 98.77}, "sites": [["Ba", "2e", 0.1579, 0.25, 0.3157], ["Mo", "2e", 0.4341, 0.25, 0.789], ["O", "2e", 0.3615, 0.25, 0.012], ["O", "2e", 0.8044, 0.25, 0.7893], ["O", "4f", 0.3055, 0.0088, 0.6559]], "relaxed_in": "r²SCAN", "starting_structure": "a calculated one from the Alexandria database"}, "ground_state": {"method": "r²SCAN", "program": "our DFT code", "energy_above_hull_meV_per_atom": 55, "magnetic_order": "none"}, "notes_on_the_results": {"notes": ["Charges from +2 to −2 were calculated, in a supercell of 48 atoms whose images lie 9.5 Å apart. There, at one mean-value k-point, away from Γ, VASP relaxed 13 defect structures with PBEsol, and then, with r²SCAN, the best at each charge that the defect held. A relaxation stops, often at its first step in the second functional, once it is predicted to gain under 4 meV more in the first or 8 meV in the second, and that gain is counted. One that runs out of steps may have up to 50 meV left. The size correction (after Kumagai and Oba) uses a static permittivity of 7.8 to 12.2 by axis. Of two sites it is on the one that is lowest at a charge of +2, by 0.06 eV in PBEsol. Its other charges were started only there, and on another site its levels may differ.", "Aligned by the mean electrostatic potential, HSE06's valence-band top lies 0.72 eV below r²SCAN's, and its conduction-band bottom 0.38 eV above r²SCAN's, whose gap is 4.50 eV with the supercell's settings. Unless it is said below, a deep level stays put while those edges move, so its depth changes by that edge's shift.", "At the level (+2/+1) the electron is localised on a single Mo (one with 4 O neighbours). Its energy is taken from the orbital that it fills, in the distorted cell with that orbital empty, since r²SCAN would spread it out, and moves with the conduction-band bottom from r²SCAN to HSE06. The level (+1/0) isn't settled, since if the localised electron comes out too deep, it comes out too near the conduction band. The crossing (+2/0) doesn't depend on that, and lies 3.95 eV above the valence-band top.", "At a charge of +2, its nearest Mo (at first 1.76 Å away) moves about 0.95 Å outwards. At a charge of 0, one Mo atom nearby moves 1.0 Å away from the site, and then has 4 O at 1.75 to 1.90 Å. At a charge of +1 the defect has the localised electron. 60% of its orbital is on one Mo, with 9% on another Mo and 18% in all on two O nearby. The first Mo's 4 bonds to O, of 1.72 to 1.88 Å, lengthen by between 0.02 and 0.07 Å.", "At a charge of +1 the defect can capture a hole from the valence-band top, which frees 2.88 eV. The atoms then move, by 2.6 amu^½ Å in mass-weighted distance, and give 0.91 eV to phonons, so the emission peaks at 1.97 eV. Of that relaxation, 0.34 eV is the correction for the cell's size, mostly for the ions' polarisation beyond it. The motion and its forces are only those within the cell. By the forces that set off that motion, the phonons' mean energy is 81 meV, and so the Huang–Rhys factor is 11. That makes the band 0.64 eV wide at half its height in the cold, and 0.67 eV at 300 K. The two states' parabolas cross 1.1 eV up, which is the classical barrier to capture without light. Any error in HSE06's gap passes into these energies. Stiff modes rule the phonons' mean energy, so the Huang–Rhys factor is a lower bound. The hole is taken from its band's edge, though by this method it first traps itself in this crystal, by 0.77 eV, which would lower the zero-phonon line by as much. In our tests in GaN, this method's emission peaks were 0.15 to 0.9 eV too low.", "It didn't settle on every site, so a lower one may have been missed. At a charge of −1, r²SCAN's own state would be stable. It is left out, since this method can't put a further electron's energy on the same footing as the trapped first one's, so the defect may well turn negative.", "These further numbers aren't settled. A state at a charge of −1 isn't counted, since this method can't put a further, loosely held electron on the same footing as the trapped first one. If it is counted, then by r²SCAN's own states, at +2, +1, 0, −1 and −2, without the trapped one, (0/−1) lies 0.69 eV below the conduction-band bottom.", "By this method an electron also traps itself in the perfect crystal, by 1.05 eV, so no more than the rest of its depth binds it to the defect.", "These numbers aren't settled, and are only for information. Counted from the valence-band top, the runs put the level (+1/0) at 5.02 eV.", "O₂ is taken as no richer than at 1000 K and 1 bar, and all else is at 0 K. With the Fermi level less than 2.77 eV above the valence-band top its energy is below zero, so it would form until it had pushed the Fermi level back.", "The remaining notes are on the crystal's structure and ground state.", "The crystal lies 55 meV per atom above another structure of this formula, a measured one (COD 2300459) in space group I4_1/a."]}, "run_times": {"this_property": ["Our DFT code, r²SCAN single point (12 atoms, 40 k-points): 5 s on 4 vCPUs (AMD EPYC).", "Our DFT code, HSE06 single point with band energies (12 atoms, 30 k-points, bands at 9 k-points): 47 s on 16 vCPUs (AMD EPYC).", "Our DFT code, r²SCAN single point with band energies (12 atoms, 90 k-points, bands at 4 k-points): 6 s on 4 vCPUs (AMD EPYC).", "Our DFT code, r²SCAN DFPT Γ-point phonons, permittivity and Born charges with their ground state (12 atoms, 40 k-points, further k-points of its own for the field's response): 26 s on 16 vCPUs (Intel Xeon).", "pydefect, finite-size charge corrections, 19 runs: 2 to 3 s each on 4 vCPUs, summing to 39 s.", "Its runs, timed or not, include those on the perfect crystal, and any on an element, but not those behind its hull of competing phases."]}}